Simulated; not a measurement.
{"formula": "ZnGa6Al", "space_group": "Amm2", "property": "plasma frequency and Fermi velocity", "method": {"name": "r²SCAN", "program": "The DFT code and BoltzTraP2 26.3.1", "known_error": "In our tests on 28 metals, its plasma frequencies missed the measured ones by 13% in the median and were mostly too high, most of all in the magnets Fe and FeSn, at 1.7 and 2.6 times the measured."}, "notes": ["BoltzTraP2 interpolated the bands from 4502 irreducible k-points. The sums over the Fermi surface are at 300 K, without spin–orbit coupling. The plasma frequency is Drude's, unscreened. All electrons are taken to have one mean free path λ, which isn't calculated. Correlations that make electrons heavier are left out."], "caution": "The crystal's structure or ground state is in some doubt; see the notes after the results.", "values": {"plasma_frequency_eV": 8.98, "rms_fermi_velocity_1e5_m_per_s": 13.6, "resistivity_times_mean_free_path_1e-16_ohm_m2": 8.83, "lowest_plasma_frequency_eV": 8.14, "highest_plasma_frequency_eV": 10.43, "resistivity_times_mean_free_path_along_best_axis_1e-16_ohm_m2": 6.81, "resistivity_times_mean_free_path_along_worst_axis_1e-16_ohm_m2": 10.5}, "structure": {"cell": {"a": 3.138, "b": 5.602, "c": 15.979}, "sites": [["Zn", "2a", 0, 0, 0], ["Ga", "2b", 0.5, 0, 0.1332], ["Ga", "2b", 0.5, 0, 0.6388], ["Ga", "4d", 0, 0.2469, 0.2529], ["Ga", "4e", 0.5, 0.2534, 0.3898], ["Al", "2a", 0, 0, 0.5017]], "relaxed_in": "r²SCAN", "starting_structure": "a calculated one from the Alexandria database"}, "ground_state": {"method": "r²SCAN", "program": "dft", "energy_above_hull_meV_per_atom": 84, "magnetic_order": "none"}, "notes_on_the_results": {"notes": ["The plasma frequency is 10.43 eV along a, 8.20 along c and 8.14 along b, with a root mean square of 8.98. On their own k-mesh, these sums have 0.29 states per eV and atom at the Fermi level.", "The resistivity times λ is 6.81 × 10⁻¹⁶ Ω m² along a, 10.2 along b and 10.5 along c, with a harmonic mean of 8.83.", "The remaining notes are on the crystal's structure and ground state.", "The crystal's relaxation moved far from the starting structure."]}, "run_times": {"this_property": ["r²SCAN single point with band energies (8 atoms, 336 k-points, bands at 102 k-points): 24 s on 4 vCPUs (AMD EPYC).", "r²SCAN single point with band energies, 10 runs (8 atoms, 336 k-points): from 12 s (bands at 258 k-points) to 40 s (bands at 1,750 k-points) on 16 vCPUs (AMD EPYC), summing to 3.5 min.", "BoltzTraP2, band interpolation and Boltzmann transport, 4 runs (8 atoms): from 11 s (8 bands, 102 irreducible k-points) to 28 s (9 bands, 1,750 irreducible k-points) on 4 vCPUs (AMD EPYC), summing to 73 s.", "BoltzTraP2, band interpolation and Boltzmann transport (8 atoms, 9 bands, 4,502 irreducible k-points): 78 s on 32 vCPUs (AMD EPYC).", "Together these used 1.7 vCPU-hours."]}}